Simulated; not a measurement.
{"formula": "MgIn5Sn", "space_group": "P4/mmm", "property": "Mössbauer parameters", "of": {"nucleus": "119Sn"}, "method": {"name": "r²SCAN", "program": "dft", "known_error": "In our tests its isomer shifts missed 27 measured ones by 0.12 mm/s on average, and its splittings were typically a quarter off, and too large for tin(II)."}, "notes": ["The parameters are for atoms at rest. Velocities are for the γ ray of 23.87 keV. The splitting has the sign of eQVzz, for the excited level's tabulated quadrupole moment Q of −132 mb (Stone, IAEA, INDC(NDS)-0833, 2021).", "The isomer shift is against CaSnO₃ or SnO₂, from the density at the nucleus by a straight line that is fitted to the measured shifts of 27 sites. How well it ranks similar crystals hasn't been tested.", "Spin–orbit coupling is left out, which can move the gradients at and beside In and Sn. In our tests it moved some heavy elements' by next to nothing, and Bi's in Bi₂Se₃ by over half.", "The remaining notes are on the crystal's structure and ground state.", "r²SCAN puts grey tin, the reference for Sn, about 0.1 eV per atom too far below white tin, the metal (against the real difference in Mehl et al., arXiv:2010.07168). So a metal's formation energy can be about 0.1 eV too high for each Sn atom, as our fit to measured intermetallics also finds, with a wide scatter. That changes its energy above the hull only where elemental Sn is a competing phase."], "structure": {"cell": {"a": 4.495, "c": 9.184}, "sites": [["Mg", "1a", 0, 0, 0], ["In", "1c", 0.5, 0.5, 0], ["In", "4i", 0, 0.5, 0.2606], ["Sn", "1b", 0, 0, 0.5]], "relaxed_in": "r²SCAN", "starting_structure": "a calculated one from the Alexandria database"}, "values": {"sites": {"Sn": {"isomer_shift_mm_per_s": 2.66, "quadrupole_splitting_mm_per_s": -0.28, "Vzz_1e21_V_per_m2": 3.32, "asymmetry": 0, "Vzz_axis": "along c"}}}, "ground_state": {"method": "r²SCAN", "program": "dft", "energy_above_hull_meV_per_atom": 63, "magnetic_order": "none"}, "notes_on_the_results": {"notes": ["At Sn, a coarser mesh of k-points changes the quadrupole splitting by 0.03 mm/s.", "By Löwdin's projections, Sn's valence shell holds 1.50 s and 2.37 p electrons, of which the p orbital along the axis of Vzz holds 0.75 electrons, and the two across it 0.81 each on average. These counts move charge from anions to cations, so they compare only between sites with like neighbours, and to about 0.03 electron. In our tests an imbalance of under 0.2 electron followed the gradient poorly. In a few test crystals an s electron was worth about +3.6 mm/s of shift, and a p electron −0.4."]}, "run_times": {"this_property": ["r²SCAN single point with electric field gradients (7 atoms, 2,028 k-points): 11 s on 16 vCPUs (AMD EPYC).", "r²SCAN single point with electric field gradients (7 atoms, 980 k-points): 23 s on 4 vCPUs (AMD EPYC).", "r²SCAN single point (7 atoms, 486 k-points): 19 s on 4 vCPUs (AMD EPYC).", "Together these used 5.7 vCPU-minutes."]}}